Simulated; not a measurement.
{"formula": "CdGeN2", "space_group": "I-42d", "property": "surface energy and band edges", "of": {"face": "(1 0 1)", "terminations": ["half a plane of Cd, with N at 0.53 Å beneath it as cut", "half a plane of Cd, with N at 0.83 Å beneath it as cut"]}, "method": {"name": "r²SCAN on a slab", "program": "dft"}, "notes": ["The cut leaves half of one plane on each side, and a face that ends in a whole plane can have very different values.", "The cut breaks 12.3 Cd–N (2.27 Å) and 4.1 Ge–N (1.86 Å) bonds per nm², for the two new faces together.", "The slab's two sides differ, so its energy and stress are their means, and any pair of numbers is in the order of the terminations.", "The slab is bare and stoichiometric. A learned potential (PET-OMat) chose its cut.", "The remaining notes are on the crystal's structure and ground state.", "The gap in r²SCAN is typically 20 to 30% too narrow, by our tests."], "caution": "Some of these results are doubtful; see the notes after them.", "values": {"mean_surface_energy_J_per_m2": null, "ionisation_energy_eV": null, "electron_affinity_eV": null}, "structure": {"cell": {"a": 4.92, "c": 8.624}, "sites": [["Cd", "4a", 0, 0, 0], ["Ge", "4b", 0, 0, 0.5], ["N", "8d", 0.3186, 0.25, 0.125]], "relaxed_in": "r²SCAN", "starting_structure": "a calculated one from the Materials Project", "slab": {"atoms": 80, "thickness_A": 21.4, "surface_cell": {"a": 5.54, "b": 8.89, "gamma": 97.6}}}, "ground_state": {"method": "r²SCAN", "program": "dft", "energy_above_hull_meV_per_atom": 10, "magnetic_order": "none"}, "notes_on_the_results": {"notes": ["As cut, the slab has an electric field inside, from a polar cut or from charge that passes between its sides, and it wasn't relaxed. Another termination of this face needn't have one. Such a field tilts a slab's levels, and makes its energy depend on its thickness. So its figures are unreliable, and none is given as a value.", "The remaining notes are on the crystal's structure and ground state.", "The crystal lies 10 meV per atom above another structure of this formula, one from the Materials Project in space group Pna2_1."], "on_the_method": {"known_error": "None applies, since it gives no value."}}, "run_times": {"this_property": ["The learned potential PET-OMat, first guess at the structure, which DFT may not use (8 atoms): 8 s on 4 vCPUs (Intel Xeon).", "The learned potential PET-OMat, screening and relaxations of candidate slabs, 3 runs (at most 128 atoms): from 81 s (1 face) to 7.6 min (13 faces) on 16 vCPUs (AMD EPYC), summing to 11 min.", "r²SCAN relaxation in a fixed cell, 6 runs (cell with vacuum): from 13 s (24 atoms, 9 k-points, 5 steps) to 3.1 min (48 atoms, 8 k-points, 22 steps) on 16 vCPUs (Intel Xeon), summing to 6.2 min.", "r²SCAN single point, 10 runs: from 9 s (8 atoms, 288 k-points) to 66 s (8 atoms, 1,760 k-points) on 4 vCPUs, summing to 3.7 min.", "r²SCAN single point, 10 runs: from 15 s (24 atoms, 36 k-points, cell with vacuum) to 6.2 min (80 atoms, 70 k-points, cell with vacuum) on 16 vCPUs (Intel Xeon), summing to 16 min.", "r²SCAN single point with band energies, 3 runs (cell with vacuum): from 49 s (40 atoms, 16 k-points, bands at 38 k-points) to 2.0 min (80 atoms, 15 k-points, bands at 18 k-points) on 16 vCPUs (Intel Xeon), summing to 4.8 min.", "r²SCAN single point with band energies, 2 runs (8 atoms, bands at 1 k-point): 7 s (75 k-points) and 9 s (128 k-points) on 4 vCPUs (Intel Xeon).", "HSE06 single point with band energies (8 atoms, 128 k-points, bands at 1 k-point): 14 s on 16 vCPUs (AMD EPYC).", "HSE06 single point, 3 runs (cell with vacuum): from 64 s (24 atoms, 16 k-points) to 4.3 min (48 atoms, 6 k-points) on 16 vCPUs (Intel Xeon), summing to 6.8 min.", "Together these used 12 vCPU-hours.", "These runs were for 5 cuts of its faces together."]}}